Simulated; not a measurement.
{"formula": "PbPuF6", "space_group": "R-3m", "property": "electric field gradients and quadrupole couplings", "method": {"name": "r²SCAN+U (U = 1 eV on Pu)", "program": "dft", "known_error": "In our tests on 74 crystals, none a known magnet or with a U, 83 quadrupole couplings lay typically 10% from the measured ones, but small ones can be far off, and in four salts with nearly degenerate d orbitals Fe's Mössbauer splittings were mostly 1.6 to 3 times too large."}, "notes": ["The gradients are for atoms at rest. Vzz is the tensor's principal value of largest size.", "Spin–orbit coupling is left out, which can move the gradients at and beside Pb and Pu. In our tests it moved some heavy elements' by next to nothing, and Bi's in Bi₂Se₃ by over half.", "We haven't compared a gradient at Pb with measurement, so the known error doesn't cover it.", "The gradients are those of the magnetic state, whose order, uneven filling of the orbitals or slight distortion can give a site a gradient or an asymmetry that the structure's symmetry forbids. Where it makes a site's atoms differ, the largest is given.", "The remaining notes are on the crystal's structure and ground state.", "r²SCAN+U can choose the wrong magnetic order, or give one to a crystal that really has none."], "caution": "The crystal's structure or ground state is in some doubt; see the notes after the results.", "structure": {"cell": {"a": 6.393, "c": 16.591}, "sites": [["Pb", "3a", 0, 0, 0], ["Pu", "3b", 0, 0, 0.5], ["F", "18h", 0.1556, 0.8444, 0.579]], "relaxed_in": "r²SCAN+U (U = 1 eV on Pu)", "starting_structure": "a calculated one from the Open Quantum Materials Database"}, "values": {"sites": {"Pb": {"Vzz_1e21_V_per_m2": -1.62, "asymmetry": 0.0}, "Pu": {"Vzz_1e21_V_per_m2": null}, "F": {"Vzz_1e21_V_per_m2": 6.24, "asymmetry": 0.05, "Vzz_axis": "towards a neighbouring Pu"}}}, "ground_state": {"method": "r²SCAN+U", "program": "dft", "energy_above_hull_meV_per_atom": 79, "magnetic_order": "ferromagnetic", "kind_of_order_is_decided_in_this_method": false}, "notes_on_the_results": {"notes": ["In 10²¹ V/m², Vzz comes out as −38.5 (asymmetry 0.00) at Pu. That isn't given as a value, since the f shell may be partly filled, and this calculation can't be relied on for which of its orbitals are filled.", "Among the atoms of F, Vzz lies along 3 different directions.", "By Löwdin's projections, F's p orbital along the axis of Vzz holds 1.78 electrons, and the two across it 1.89 each on average. These counts move charge from anions to cations, so they compare only between sites with like neighbours, and to about 0.03 electron. In our tests an imbalance of under 0.2 electron followed the gradient poorly.", "The remaining notes are on the crystal's structure and ground state.", "The crystal's relaxation began in space group Fm-3m with 8 atoms in the primitive cell, and didn't keep that symmetry.", "The ground state's moments on plutonium are the spins alone, without the orbital moments that spin–orbit coupling brings. The real moments on plutonium, and their order, may be quite different, or they may vanish.", "The magnetic order is undecided, since the lowest states are too close to rank with confidence.", "The gap depends on the order: in r²SCAN+U and on the same k-points, another state, with opposed spins and no net moment, has a gap that is 0.20 eV wider.", "The electrons with a U may settle in several states, and this is the lowest that a search found in this cell. An order of f orbitals can distort a crystal far more here than it really does."]}, "run_times": {"this_property": ["r²SCAN+U single point with electric field gradients (8 atoms, 6×6×6 k-mesh, spin-polarised): 43 s on 4 vCPUs (Intel Xeon).", "r²SCAN+U single point (8 atoms, 6×6×6 k-mesh, spin-polarised): 51 s on 4 vCPUs (Intel Xeon).", "Together these used 6.3 vCPU-minutes."]}}